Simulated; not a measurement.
{"material": "amorphous Ge₂₂Sb₂₀Te₃₃Se₂₅", "nominal_atomic_percent": {"Ge": 22.0, "Sb": 20.0, "Se": 25.0, "Te": 33.0}, "how_its_cells_were_made": "A learned potential (a NEP) cooled 6 melts of about 100 atoms (starting temperature 1200 K) at 0.7 K/ps, under 0.3 GPa, and another, PET-MAD, annealed them. VASP, in r²SCAN+rVV10 without spin, then relaxed each glass's atoms and volume at 0 K. The melts were cooled under a load, which was chosen to bring six trial glasses near their measured densities. So fast a quench leaves more disorder than a real glass has, and the composition may really crystallise or unmix.", "cell": "Number 5 of 6. One cell's values scatter about the glass's.", "atoms_in_the_cell": {"Ge": 22, "Sb": 20, "Se": 25, "Te": 33}, "structure": {"method": "A learned potential's quench, last relaxed in r²SCAN+rVV10 by our DFT code.", "cubic_cell_side_angstrom": 14.744, "positions_angstrom": {"Ge": [[14.14, 8.87, 1.65], [6.9, 13.95, 11.2], [3.75, 10.32, 0.9], [4.59, 9.2, 4.77], [9.94, 4.48, 4.84], [4.41, 4.97, 14.66], [13.2, 0.73, 9.37], [2.65, 1.6, 5.1], [0.3, 1.27, 2.08], [3.72, 0.81, 13.44], [11.8, 11.86, 2.78], [9.05, 11.51, 10.21], [7.43, 4.8, 7.9], [2.99, 9.04, 8.7], [14.74, 6.85, 8.32], [6.07, 12.89, 14.29], [12.39, 12.43, 11.05], [2.24, 12.24, 12.38], [11.46, 1.51, 1.49], [14.09, 1.75, 5.58], [7.7, 12.02, 2.81], [6.75, 7.83, 1.37]], "Sb": [[1.84, 6.44, 11.35], [10.24, 6.13, 12.9], [12.98, 3.95, 10.6], [3.48, 5.28, 7.73], [12.6, 7.27, 4.74], [0.77, 10.29, 5.31], [14.48, 3.87, 2.46], [8.25, 3.85, 1.05], [12.57, 12.44, 6.84], [10.89, 7.05, 8.67], [3.85, 12.29, 6.61], [5.47, 12.03, 9.82], [5.03, 0.81, 8.18], [5.29, 4.75, 3.93], [7.81, 0.72, 9.12], [0.8, 3.27, 13.39], [9.64, 8.29, 1.16], [0.03, 10.22, 13.28], [5.36, 8.54, 12.7], [12.19, 1.42, 12.75]], "Se": [[10.63, 3.11, 11.49], [6.21, 9.92, 0.06], [1.52, 4.61, 0.75], [12.05, 9.3, 2.81], [3.8, 10.63, 11.27], [5.37, 10.27, 6.94], [12.98, 0.2, 2.81], [13.7, 7.91, 14.34], [10.81, 6.03, 1.17], [3.49, 12.63, 14.51], [12.52, 3.29, 0.34], [12.78, 12.06, 13.34], [2.17, 0.28, 3.14], [11.22, 10.58, 10.06], [8.68, 13.27, 4.61], [2.01, 7.41, 6.86], [11.22, 14.51, 10.67], [0.44, 10.94, 1.07], [1.04, 4.77, 9.47], [1.68, 11.13, 7.65], [0.83, 8.58, 10.15], [9.83, 8.67, 13.36], [14.31, 12.62, 4.94], [6.31, 0.47, 13.17], [8.76, 12.76, 12.2]], "Te": [[14.43, 13.04, 9.59], [10.35, 11.4, 5.09], [1.95, 4.09, 4.53], [3.3, 11.53, 3.92], [8.54, 12.92, 8.08], [5.74, 6.47, 6.32], [8.75, 6.26, 10.31], [2.99, 14.45, 11.07], [1.35, 1.01, 7.28], [11.63, 4.3, 8.06], [9.43, 2.04, 3.01], [0.61, 0.56, 14.32], [8.35, 2.9, 6.29], [5.55, 2.88, 1.3], [6.0, 13.77, 2.08], [5.25, 1.46, 5.42], [7.97, 5.63, 3.27], [9.61, 11.7, 1.11], [7.08, 9.57, 3.67], [3.42, 3.34, 12.35], [2.79, 8.34, 13.99], [12.73, 6.62, 11.51], [5.55, 3.34, 9.33], [6.72, 5.98, 13.57], [0.54, 7.39, 3.42], [9.64, 7.16, 6.13], [4.4, 6.67, 10.09], [11.95, 0.59, 6.88], [13.89, 4.57, 6.32], [7.21, 9.72, 10.11], [13.13, 9.21, 6.78], [4.3, 6.86, 2.27], [10.33, 0.15, 14.36]]}}, "density": {"method": "The volume that VASP's r²SCAN+rVV10 gave after the learned potential's quench.", "known_error": "It was about 4% under the measured density in 32 chalcogenide glasses and films.", "g_per_cm3": 5.29}, "thermal_conductivity": {"method": "Calculated by the harmonic theory of Allen and Feldman, in r²SCAN+rVV10 without spin, by our plane-wave PAW DFT code. That relaxed the cell's atoms again at its volume, to 0.003 eV/Å, and found its force constants by perturbation theory, at 300 eV and Γ. They were interpolated to 4×4×4 wavevectors, with the long-ranged forces of the Born charges. A mode's diffusivity sums its couplings to the others by the heat flux, and we gave that sum's delta function a Gaussian's standard deviation of 0.32 meV, which is four spacings of the lower half of the modes. The modes have Bose–Einstein statistics, and the structure is frozen at every temperature. Anharmonicity, the long free paths of sound waves, any electrons' heat and a film's interfaces are left out.", "known_error": "It usually reads low, and it failed its check on changes. For about 35 chalcogenide glasses and films at room temperature, it gave a median of about 0.75 of the measured value, and 0.6 to 1.15 for eight in ten. Most bulk selenides read about 0.7, as did Ge₂Sb₂Te₅, the best-measured film, while one laboratory's films and two Te-rich glasses mostly read high. It followed the changes among bulk Ge–Ga–Se glasses, but among like tellurides it did worse than assuming none. Other temperatures are unchecked, and many such glasses soften or crystallise below 600 K.", "at_300_k_w_per_m_k": 0.155, "along_x_y_and_z_at_300_k_w_per_m_k": [0.145, 0.144, 0.175], "by_temperature_w_per_m_k": {"100 K": 0.144, "150 K": 0.15, "200 K": 0.153, "250 K": 0.154, "300 K": 0.155, "400 K": 0.156, "500 K": 0.156, "600 K": 0.156}}, "dielectric_response": {"method": "Perturbation theory in r²SCAN+rVV10 by our DFT code, on one shifted k-point, with the ions' part from the harmonic modes at Γ. One soft mode can dominate that part in a cell.", "known_error": "These weren't checked against measurements, and defect levels in a quenched cell's gap can inflate them. In 99 chalcogenide cells the electronic constant was a median 6% above that of a method in VASP, and the static one 9%. In this cell, the program warned that the k-points may be too few for this response.", "electronic_dielectric_constant": 14.8, "static_dielectric_constant": 39.8, "mean_born_charges_e": {"Ge": 2.29, "Sb": 3.24, "Se": -2.2, "Te": -1.82}}, "run_times": ["r²SCAN+rVV10 relaxation, perturbation theory with a field and Allen–Feldman sums in our DFT code (100 atoms): 1,251 s on 16 vCPUs (AMD EPYC)."]}